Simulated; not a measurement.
{"formula": "CaZrO3", "space_group": "Pnma", "property": "point defect", "of": {"defect": "Li on Ca's site"}, "method": {"name": "HSE06 supercell at one k-point, with the atoms relaxed from where r²SCAN left them after a search in PBEsol, and corrected for its size, with r²SCAN's changes of energy in a larger supercell of 200 atoms", "program": "VASP 6.6.1, with our DFT code for the band gap and the permittivities, and pydefect 0.10.1 for the correction", "known_error": "Only two deep acceptors' levels were checked, which were 0.06 and 0.13 eV deeper than measured; it binds localised holes less deeply than our study in r²SCAN, by up to 2 eV in the widest gaps; those tests had no larger supercell and no relaxation in the hybrid."}, "notes": ["Charges from +1 to −1 were calculated, in a supercell of 80 atoms whose images lie 11.2 Å apart. There, at one mean-value k-point, away from Γ, VASP relaxed 16 defect structures with PBEsol, and then, with r²SCAN, the best at each charge that the defect held. A relaxation stops, often at its first step in the second functional, once it is predicted to gain under 4 meV more in the first or 8 meV in the second, and that gain is counted. One that runs out of steps may have up to 50 meV left. The size correction (after Kumagai and Oba) uses a static permittivity of 29 to 53 by axis.", "This Li has no valence electron left to give once the defect's charge is −1, so at +1 the further holes are on the host's atoms, some of which may have formed a new bond. Only the nearest neighbours are listed, so longer bonds may be left out.", "The remaining notes are on the crystal's structure and ground state.", "The gap in r²SCAN is typically 20 to 30% too narrow, by our tests."], "caution": "Some of these results are doubtful; see the notes after them.", "values": {"host_band_gap_eV": 5.66, "stable_charges": [1, -1], "transition_levels": [{"charges": "+1/-1", "above_valence_band_eV": 1.0, "below_conduction_band_eV": 4.66}]}, "structure": {"cell": {"a": 5.771, "b": 8.013, "c": 5.579}, "sites": [["Ca", "4c", 0.0516, 0.25, 0.4862], ["Zr", "4a", 0, 0, 0], ["O", "4c", 0.4583, 0.25, 0.6078], ["O", "8d", 0.2002, 0.5573, 0.6975]], "relaxed_in": "r²SCAN", "starting_structure": "a measured one from the Crystallography Open Database"}, "ground_state": {"method": "r²SCAN", "program": "our DFT code", "energy_above_hull_meV_per_atom": 0, "magnetic_order": "none"}, "notes_on_the_results": {"notes": ["VASP then relaxed the perfect cell and three of the defect's structures in HSE06, on the same lattice. The perfect cell's atoms moved by up to 0.01 Å, which gained 0.03 eV, and the defect's structures were given the same moves beforehand. The valence-band top is the perfect cell's highest level, moved by r²SCAN's step from its k-point to the true top. The gap of 5.66 eV is HSE06's by our DFT code on r²SCAN's structure, plus the 0.02 eV by which relaxing widened it at the cell's k-point.", "With r²SCAN, VASP also relaxed the states that are stable or nearly so in a larger supercell, of 200 atoms whose images lie 14.9 Å apart, and corrected them likewise. That changed their energies by +0.04 eV at +1, −0.01 eV at 0 and 0.00 eV at −1. HSE06 wasn't run in that cell, and its energies at those charges are given the same changes.", "As the Fermi level rises through the gap, the defect's charge goes from +1 to −1. (+1/−1) lies 1.00 eV above the valence-band top and 4.66 eV below the conduction-band bottom. It takes more than one electron at once (negative U), and there the charge 0 lies 0.30 eV higher.", "Counting from the valence-band top, the study from r²SCAN's energies, in HSE06's gap of 5.64 eV on r²SCAN's structure, has (+1/0) unsettled at 0.94 eV; (0/−1) at 0.95 eV. That study's energy at a charge of 0 isn't plain r²SCAN's, whose self-interaction tends to spread a carrier. The trapped hole's energy is taken from its orbital, as calculated in the same structure without that carrier.", "At a charge of −1, it has 4 O at 2.02 to 2.46 Å, where Ca had 6 O at 2.33 to 2.66 Å (of which 3 O are now 3.45 to 3.55 Å away), and lies 0.9 Å off the site. At a charge of +1, it has 4 O at 1.97 to 2.35 Å, where Ca had 6 O at 2.33 to 2.66 Å (of which 2 O are now 3.11 Å away), and lies 0.4 Å off the site, and 2 O atoms have moved 0.8 Å off their sites.", "The defect's own relaxation in HSE06 gained 0.05 eV at +1, 0.01 eV at 0 and 0.01 eV at −1. With self-interaction taken out, the study in r²SCAN traps a hole 0.95 eV from the valence-band top, at a charge of 0. Methods can differ by half an eV or more on such a carrier, even on one structure.", "The following capture's numbers are only for information, and aren't settled, since one of its two states isn't counted as stable. At a charge of 0 the defect can capture an electron from the conduction-band bottom, which frees 4.96 eV. The atoms then move, by 2.9 amu^½ Å in mass-weighted distance, and give 1.40 eV to phonons, so the emission peaks at 3.55 eV. Of that relaxation, 0.37 eV is the correction for the cell's size, mostly for the ions' polarisation beyond it. The motion and its forces are only those within the cell. By the forces that set off that motion, the phonons' mean energy is 50 meV, and so the Huang–Rhys factor is 28. That makes the band 0.62 eV wide at half its height in the cold, and 0.72 eV at 300 K. The two states' parabolas cross 2.2 eV up, which is the classical barrier to capture without light. Any error in HSE06's gap passes into these energies. This capture is at the level (0/−1), 0.71 eV above the valence-band top and 4.96 eV below the conduction-band bottom. That isn't among the levels above, since the state at a charge of 0 misses being stable by 0.30 eV where it comes nearest. In that state, with one unpaired electron and 78% of the atoms' spin on one O, it has 4 O at 2.01 to 2.42 Å, where Ca had 6 O at 2.33 to 2.66 Å (of which 3 O are now 3.49 to 3.56 Å away), and lies 1.0 Å off the site.", "HSE06 often makes so wide a gap too narrow, by a few tenths of an eV or, in the widest, by over 2 eV, so levels may lie further from one edge or both than is given, and one just inside the true gap may be missed.", "The remaining notes are on the crystal's structure and ground state.", "Learned potentials relaxed some other structures of this formula and put them higher, and DFT didn't calculate them, so one may still be lower."]}, "run_times": {"this_property": ["Our DFT code, r²SCAN single point (20 atoms, 36 k-points): 9 s on 4 vCPUs (Intel Xeon 6975P-C).", "Our DFT code, HSE06 single point with band energies (20 atoms, 24 k-points, bands at 5 k-points): 79 s on 16 vCPUs (Intel Xeon).", "Our DFT code, r²SCAN single point with band energies (20 atoms, 90 k-points, bands at 4 k-points): 9 s on 4 vCPUs (AMD EPYC 9R45).", "Our DFT code, r²SCAN DFPT Γ-point phonons, permittivity and Born charges with their ground state (20 atoms, 36 k-points, further k-points of its own for the field's response): 32 s on 16 vCPUs (AMD EPYC).", "pydefect, finite-size charge corrections, 31 runs: 2 to 3 s each on 4 vCPUs, summing to 85 s.", "Its runs, timed or not, include those on the perfect crystal, and the semilocal search for the defect's structures."]}}